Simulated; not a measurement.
{"series": "on amorphous SiO₂ with 4.1 OH per nm²: Si₃H₈ loses one SiH₃ after another, the first as it arrives from the gas", "what_changes": "the number of ligands already lost", "about": "These values are gathered from the members' own records, and the series may have further members that aren't given here. A pair of members is compared in the methods that have both. The methods disagree on it if two put it in opposite orders, each by more than any stated margin, and it's otherwise too close to tell if one is within that margin. Signs are counted likewise. A percentage is null where the mean size is within the margin. Agreement between methods doesn't show that they're right.", "quantities": [{"quantity": "the barrier from the lowest earlier minimum on the surface to the saddle, in eV", "methods_and_checks": ["Plane-wave PAW DFT on slabs in VASP 6.6.1, with no zero-point terms. A learned potential proposed the structures, r²SCAN+rVV10 converged them, and any other method is a single point on those. This sort of step missed our check against measurements. Against 4 measured apparent activation energies, of silanes with silica's OH and of water with Al–CH₃, with zero-point terms added, r²SCAN+rVV10 was off by 0.27 eV on average (31% of their mean size), and too low in 2. On the same structures the error was 0.26 eV (30%) in HSE06-D3(BJ), 0.28 eV (33%) in rev-vdW-DF2, 0.48 eV (56%) in RPBE. Of 5 differences over 0.3 eV between those cases, r²SCAN+rVV10 had the right sign in 3, and was off by 0.45 eV (55%) on average. One reference was measured in supercritical CO₂, and one is our slope through two measured rates. No barrier of a metal precursor, or on a nitride, was checked. As a rough test of energies, one molecule's ligand exchanges in r²SCAN+rVV10 released this share of a whole cycle's measured heat, which includes the film's condensation: 72% for Al₂O₃. These checks, and any counts of repeated searches, are from calculations in our DFT code, another code. On our DFT code's structures for 81 cases, VASP's barriers and energies differed from that code's by a mean 0.016 eV in r²SCAN+rVV10 (1.4% of their mean size), by 0.009 eV or less in HSE06-D3(BJ) and RPBE (under 1%), and by 0.031 eV in rev-vdW-DF2 (3%). In the 38 quickest of 64 cases that were repeated whole, r²SCAN+rVV10's values differed by a median 0.013 eV (1%). But three of those searches ended with another path or site, and had values up to fourfold, or 1.5 eV, apart. RPBE has no dispersion term, so can put a state that dispersion binds, as it does a large adsorbed molecule, far too high. The methods' agreement is therefore also counted without it. A value “on a cluster” is a hybrid's on the slab, corrected to the named method on a cluster that is cut from it, and so isn't independent of that hybrid's."], "members": [{"member": "0", "note": "It lies at whichever site of one amorphous patch its own search chose, so a difference from another member can be that of their sites.", "r²SCAN+rVV10": 1.86, "CCSD(T) on a cluster": 2.1, "HSE06-D3(BJ)": 1.94, "rev-vdW-DF2": 1.81, "RPBE": 1.7, "ωB97M-V on a cluster": 2.0}, {"member": "1", "note": "Its first exchange was kept to paired silanols, and so may be at another site than that exchange's own record has. It lies at whichever site of one amorphous patch its own search chose, so a difference from another member can be that of their sites.", "r²SCAN+rVV10": 1.69, "CCSD(T) on a cluster": 2.07, "HSE06-D3(BJ)": 1.83, "rev-vdW-DF2": 1.67, "RPBE": 1.78, "ωB97M-V on a cluster": 1.97}], "agreement": {"margin": 0.03, "all methods but CCSD(T) on a cluster and RPBE and ωB97M-V on a cluster": {"on_each_member's_sign": {"agree": 2, "disagree": 0}, "on_each_pair's_order": {"agree": 1, "disagree": 0}}, "all methods": {"on_each_member's_sign": {"agree": 2, "disagree": 0}, "on_each_pair's_order": {"agree": 0, "disagree": 1}}, "HSE06-D3(BJ) against r²SCAN+rVV10": {"on_each_member's_sign": {"agree": 2, "disagree": 0}, "on_each_pair's_order": {"agree": 1, "disagree": 0}, "mean_difference": 0.11, "mean_absolute_difference_as_percent_of_the_mean_size": 6.2, "mean_absolute_difference_in_changes_between_members_as_percent_of_their_mean_size": 35.3}, "rev-vdW-DF2 against r²SCAN+rVV10": {"on_each_member's_sign": {"agree": 2, "disagree": 0}, "on_each_pair's_order": {"agree": 1, "disagree": 0}, "mean_difference": -0.035, "mean_absolute_difference_as_percent_of_the_mean_size": 2.0, "mean_absolute_difference_in_changes_between_members_as_percent_of_their_mean_size": 17.6}, "CCSD(T) on a cluster against r²SCAN+rVV10": {"on_each_member's_sign": {"agree": 2, "disagree": 0}, "on_each_pair's_order": {"agree": 0, "disagree": 0, "too_close_to_tell": 1}, "mean_difference": 0.31, "mean_absolute_difference_as_percent_of_the_mean_size": 17.5, "mean_absolute_difference_in_changes_between_members_as_percent_of_their_mean_size": 82.4}, "RPBE against r²SCAN+rVV10": {"on_each_member's_sign": {"agree": 2, "disagree": 0}, "on_each_pair's_order": {"agree": 0, "disagree": 1}, "mean_difference": -0.035, "mean_absolute_difference_as_percent_of_the_mean_size": 7.0, "mean_absolute_difference_in_changes_between_members_as_percent_of_their_mean_size": 147.1}, "ωB97M-V on a cluster against r²SCAN+rVV10": {"on_each_member's_sign": {"agree": 2, "disagree": 0}, "on_each_pair's_order": {"agree": 0, "disagree": 0, "too_close_to_tell": 1}, "mean_difference": 0.21, "mean_absolute_difference_as_percent_of_the_mean_size": 11.8, "mean_absolute_difference_in_changes_between_members_as_percent_of_their_mean_size": 82.4}}}, {"quantity": "the largest rise on the whole way from the reactants to the products, any desorption included, in eV", "methods_and_checks": ["Plane-wave PAW DFT on slabs in VASP 6.6.1, with no zero-point terms. A learned potential proposed the structures, r²SCAN+rVV10 converged them, and any other method is a single point on those. This sort of step missed our check against measurements. Against 4 measured apparent activation energies, of silanes with silica's OH and of water with Al–CH₃, with zero-point terms added, r²SCAN+rVV10 was off by 0.27 eV on average (31% of their mean size), and too low in 2. On the same structures the error was 0.26 eV (30%) in HSE06-D3(BJ), 0.28 eV (33%) in rev-vdW-DF2, 0.48 eV (56%) in RPBE. Of 5 differences over 0.3 eV between those cases, r²SCAN+rVV10 had the right sign in 3, and was off by 0.45 eV (55%) on average. One reference was measured in supercritical CO₂, and one is our slope through two measured rates. No barrier of a metal precursor, or on a nitride, was checked. As a rough test of energies, one molecule's ligand exchanges in r²SCAN+rVV10 released this share of a whole cycle's measured heat, which includes the film's condensation: 72% for Al₂O₃. These checks, and any counts of repeated searches, are from calculations in our DFT code, another code. On our DFT code's structures for 81 cases, VASP's barriers and energies differed from that code's by a mean 0.016 eV in r²SCAN+rVV10 (1.4% of their mean size), by 0.009 eV or less in HSE06-D3(BJ) and RPBE (under 1%), and by 0.031 eV in rev-vdW-DF2 (3%). In the 38 quickest of 64 cases that were repeated whole, r²SCAN+rVV10's values differed by a median 0.013 eV (1%). But three of those searches ended with another path or site, and had values up to fourfold, or 1.5 eV, apart. RPBE has no dispersion term, so can put a state that dispersion binds, as it does a large adsorbed molecule, far too high. The methods' agreement is therefore also counted without it. A value “on a cluster” is a hybrid's on the slab, corrected to the named method on a cluster that is cut from it, and so isn't independent of that hybrid's."], "members": [{"member": "0", "note": "It lies at whichever site of one amorphous patch its own search chose, so a difference from another member can be that of their sites.", "r²SCAN+rVV10": 1.86, "CCSD(T) on a cluster": 2.1, "HSE06-D3(BJ)": 1.94, "rev-vdW-DF2": 1.81, "RPBE": 2.14, "ωB97M-V on a cluster": 2.0}, {"member": "1", "note": "Its first exchange was kept to paired silanols, and so may be at another site than that exchange's own record has. It lies at whichever site of one amorphous patch its own search chose, so a difference from another member can be that of their sites.", "r²SCAN+rVV10": 1.69, "CCSD(T) on a cluster": 2.07, "HSE06-D3(BJ)": 1.83, "rev-vdW-DF2": 1.67, "RPBE": 1.78, "ωB97M-V on a cluster": 1.97}], "agreement": {"margin": 0.03, "all methods but CCSD(T) on a cluster and RPBE and ωB97M-V on a cluster": {"on_each_member's_sign": {"agree": 2, "disagree": 0}, "on_each_pair's_order": {"agree": 1, "disagree": 0}}, "all methods": {"on_each_member's_sign": {"agree": 2, "disagree": 0}, "on_each_pair's_order": {"agree": 0, "disagree": 0, "too_close_to_tell": 1}}, "HSE06-D3(BJ) against r²SCAN+rVV10": {"on_each_member's_sign": {"agree": 2, "disagree": 0}, "on_each_pair's_order": {"agree": 1, "disagree": 0}, "mean_difference": 0.11, "mean_absolute_difference_as_percent_of_the_mean_size": 6.2, "mean_absolute_difference_in_changes_between_members_as_percent_of_their_mean_size": 35.3}, "rev-vdW-DF2 against r²SCAN+rVV10": {"on_each_member's_sign": {"agree": 2, "disagree": 0}, "on_each_pair's_order": {"agree": 1, "disagree": 0}, "mean_difference": -0.035, "mean_absolute_difference_as_percent_of_the_mean_size": 2.0, "mean_absolute_difference_in_changes_between_members_as_percent_of_their_mean_size": 17.6}, "CCSD(T) on a cluster against r²SCAN+rVV10": {"on_each_member's_sign": {"agree": 2, "disagree": 0}, "on_each_pair's_order": {"agree": 0, "disagree": 0, "too_close_to_tell": 1}, "mean_difference": 0.31, "mean_absolute_difference_as_percent_of_the_mean_size": 17.5, "mean_absolute_difference_in_changes_between_members_as_percent_of_their_mean_size": 82.4}, "RPBE against r²SCAN+rVV10": {"on_each_member's_sign": {"agree": 2, "disagree": 0}, "on_each_pair's_order": {"agree": 1, "disagree": 0}, "mean_difference": 0.185, "mean_absolute_difference_as_percent_of_the_mean_size": 10.4, "mean_absolute_difference_in_changes_between_members_as_percent_of_their_mean_size": 111.8}, "ωB97M-V on a cluster against r²SCAN+rVV10": {"on_each_member's_sign": {"agree": 2, "disagree": 0}, "on_each_pair's_order": {"agree": 0, "disagree": 0, "too_close_to_tell": 1}, "mean_difference": 0.21, "mean_absolute_difference_as_percent_of_the_mean_size": 11.8, "mean_absolute_difference_in_changes_between_members_as_percent_of_their_mean_size": 82.4}}}, {"quantity": "the reaction energy, in eV", "methods_and_checks": ["Plane-wave PAW DFT on slabs in VASP 6.6.1, with no zero-point terms. A learned potential proposed the structures, r²SCAN+rVV10 converged them, and any other method is a single point on those. This sort of step missed our check against measurements. Against 4 measured apparent activation energies, of silanes with silica's OH and of water with Al–CH₃, with zero-point terms added, r²SCAN+rVV10 was off by 0.27 eV on average (31% of their mean size), and too low in 2. On the same structures the error was 0.26 eV (30%) in HSE06-D3(BJ), 0.28 eV (33%) in rev-vdW-DF2, 0.48 eV (56%) in RPBE. Of 5 differences over 0.3 eV between those cases, r²SCAN+rVV10 had the right sign in 3, and was off by 0.45 eV (55%) on average. One reference was measured in supercritical CO₂, and one is our slope through two measured rates. No barrier of a metal precursor, or on a nitride, was checked. As a rough test of energies, one molecule's ligand exchanges in r²SCAN+rVV10 released this share of a whole cycle's measured heat, which includes the film's condensation: 72% for Al₂O₃. These checks, and any counts of repeated searches, are from calculations in our DFT code, another code. On our DFT code's structures for 81 cases, VASP's barriers and energies differed from that code's by a mean 0.016 eV in r²SCAN+rVV10 (1.4% of their mean size), by 0.009 eV or less in HSE06-D3(BJ) and RPBE (under 1%), and by 0.031 eV in rev-vdW-DF2 (3%). In the 38 quickest of 64 cases that were repeated whole, r²SCAN+rVV10's values differed by a median 0.013 eV (1%). But three of those searches ended with another path or site, and had values up to fourfold, or 1.5 eV, apart. RPBE has no dispersion term, so can put a state that dispersion binds, as it does a large adsorbed molecule, far too high. The methods' agreement is therefore also counted without it. A value “on a cluster” is a hybrid's on the slab, corrected to the named method on a cluster that is cut from it, and so isn't independent of that hybrid's."], "members": [{"member": "0", "note": "It lies at whichever site of one amorphous patch its own search chose, so a difference from another member can be that of their sites.", "r²SCAN+rVV10": -1.08, "CCSD(T) on a cluster": -1.34, "HSE06-D3(BJ)": -1.12, "rev-vdW-DF2": -1.07, "RPBE": -0.51, "ωB97M-V on a cluster": -1.33}, {"member": "1", "note": "Its first exchange was kept to paired silanols, and so may be at another site than that exchange's own record has. It lies at whichever site of one amorphous patch its own search chose, so a difference from another member can be that of their sites.", "r²SCAN+rVV10": -0.78, "CCSD(T) on a cluster": -0.84, "HSE06-D3(BJ)": -0.56, "rev-vdW-DF2": -0.66, "RPBE": -0.83, "ωB97M-V on a cluster": -0.82}], "agreement": {"margin": 0.03, "all methods but CCSD(T) on a cluster and RPBE and ωB97M-V on a cluster": {"on_each_member's_sign": {"agree": 2, "disagree": 0}, "on_each_pair's_order": {"agree": 1, "disagree": 0}}, "all methods": {"on_each_member's_sign": {"agree": 2, "disagree": 0}, "on_each_pair's_order": {"agree": 0, "disagree": 1}}, "HSE06-D3(BJ) against r²SCAN+rVV10": {"on_each_member's_sign": {"agree": 2, "disagree": 0}, "on_each_pair's_order": {"agree": 1, "disagree": 0}, "mean_difference": 0.09, "mean_absolute_difference_as_percent_of_the_mean_size": 14.0, "mean_absolute_difference_in_changes_between_members_as_percent_of_their_mean_size": 86.7}, "rev-vdW-DF2 against r²SCAN+rVV10": {"on_each_member's_sign": {"agree": 2, "disagree": 0}, "on_each_pair's_order": {"agree": 1, "disagree": 0}, "mean_difference": 0.065, "mean_absolute_difference_as_percent_of_the_mean_size": 7.0, "mean_absolute_difference_in_changes_between_members_as_percent_of_their_mean_size": 36.7}, "CCSD(T) on a cluster against r²SCAN+rVV10": {"on_each_member's_sign": {"agree": 2, "disagree": 0}, "on_each_pair's_order": {"agree": 1, "disagree": 0}, "mean_difference": -0.16, "mean_absolute_difference_as_percent_of_the_mean_size": 17.2, "mean_absolute_difference_in_changes_between_members_as_percent_of_their_mean_size": 66.7}, "RPBE against r²SCAN+rVV10": {"on_each_member's_sign": {"agree": 2, "disagree": 0}, "on_each_pair's_order": {"agree": 0, "disagree": 1}, "mean_difference": 0.26, "mean_absolute_difference_as_percent_of_the_mean_size": 33.3, "mean_absolute_difference_in_changes_between_members_as_percent_of_their_mean_size": 206.7}, "ωB97M-V on a cluster against r²SCAN+rVV10": {"on_each_member's_sign": {"agree": 2, "disagree": 0}, "on_each_pair's_order": {"agree": 1, "disagree": 0}, "mean_difference": -0.145, "mean_absolute_difference_as_percent_of_the_mean_size": 15.6, "mean_absolute_difference_in_changes_between_members_as_percent_of_their_mean_size": 70.0}}}]}